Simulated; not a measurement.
{"material": "amorphous Sc₀.₈Ti₀.₂O₁.₆ on monolayer MoTe₂", "family": "amorphous insulators on monolayer channels", "design": {"channel": "MoTe2", "host": "Sc", "guest": "Ti", "share": 0.2, "nitrogen": 0}, "what": "one periodic stack of amorphous Sc₀.₈Ti₀.₂O₁.₆ and monolayer MoTe₂, with two interfaces", "formula": "Mo12Sc44Ti11H8O92Te24", "method": "A stack is periodic, with one perfect trigonal prismatic sheet of 12 formula units between the two faces of a film of the insulator. The film was melted and quenched alone by the learned potential PET-MAD, with every mass set to 25 u, and four hydrogens on each face, which extra anions balance (two H₂O in an oxide). Restraints kept it within 21 Å, the anions apart, and each hydrogen on an anion near its face. That potential, with D3's dispersion, laid the sheet on the film and set the stack's height. Then r²SCAN+rVV10 relaxed its atoms for up to about eight steps at Γ, and r²SCAN at one other k-point lined up the sheet and the film's middle by the potentials at their atoms. The insulator's edges are medians over 6 cells of the glass alone, which PET-MAD quenched and r²SCAN relaxed. They are from PBE0 with 1/ε∞ of exact exchange, in one snapshot of PET-MAD's zero-point and 300 K vibrations. The sheet is cut from the 2H crystal, as r²SCAN+rVV10 relaxes that. Its edges are the free sheet's in HSE06, each moved as spin–orbit coupling moves r²SCAN's. The code is our DFT code, but for the crystal, the spin–orbit shifts and the glass's ε∞, which are VASP's.", "check_against_measurements": {"summary": "This method failed its check, against 20 barriers for holes by photoemission on MoS₂ and WS₂ of one or more layers. A change of insulator was 1.31 eV off (root mean square), where 0.5 was allowed and predicting no change gives 1.28. The values were 1.0 eV off, and the worst, one each of TiO₂ and ZnO, 2.5 eV. Three changes of channel on silica were 0.95 eV off, against 0.57. Six conduction edges by internal photoemission were from 0.4 eV too low to 1.4 eV too high. These figures are from before hydrogen was tethered to the anions in the melt. The channel's gap, which the barrier for electrons subtracts, is unchecked, as are the density, the permittivity and the bonds.", "properties": {}}, "caveats": ["The barriers rest on the dipoles of the film's faces, which the potential and the assumed amount of hydrogen set, and the standard errors leave that out. The potential feels no long-range field, and nothing keeps a film unpolarised. So a stack's barriers are for the film's middle, between faces whose own can differ by 2 eV. An insulator that is grown on a sheet may meet it quite differently, and its screening of the sheet's gap isn't included.", "A stack has a gap if r²SCAN gives it over 0.3 eV at its one k-point. The others are averaged in, and the mean is unsound if they are the majority.", "By our own rule, a cell is partly crystallised if its cations' strongest Bragg peak is over half a perfect crystal's. Glassy ones have 0.15 to 0.4 of it, and some lie between.", "The hybrid's gaps of these glasses can miss those of real films by about 2 eV either way. Silica's is 9.9 eV against a measured 8.9 (Afanas'ev and Stesmans, 2000).", "The quick quench leaves defects in some films, such as molecules of water, or silicon with under four anions."], "this_stack": {"electron_barrier_ev": 1.788, "hole_barrier_ev": 2.374, "r2scan_gap_at_one_k_point_ev": 1.514}, "mean_of_all_stacks": {"electron_barrier_ev": 1.761, "hole_barrier_ev": 2.401, "percent_with_a_gap": 100.0}, "partly_crystallised": false, "strongest_bragg_peak_of_the_cations": 0.214, "closest_pair_across_without_hydrogen": {"atoms": "Te–O", "angstrom": 3.02}, "hydrogens_on_no_anion": 0, "quench_ps": 14.1, "structure_from_learned_potential": {"lattice_angstrom": [[12.271, 0.0, 0.0], [-6.135, 10.627, 0.0], [0.0, 0.0, 26.388]], "sites_fractional": [["Mo", 0.1518, 0.6573, 0.0784], ["Te", 0.8169, 0.3235, 0.0102], ["Te", 0.8183, 0.324, 0.1466], ["Mo", 0.3191, 0.9917, 0.0788], ["Te", 0.9851, 0.6573, 0.0102], ["Te", 0.9857, 0.6577, 0.1465], ["Mo", 0.1524, 0.1583, 0.0789], ["Te", 0.8181, 0.823, 0.0106], ["Te", 0.8193, 0.8245, 0.1469], ["Mo", 0.3183, 0.4902, 0.079], ["Te", 0.9852, 0.1562, 0.0102], ["Te", 0.9846, 0.1574, 0.1463], ["Mo", 0.485, 0.8245, 0.0786], ["Te", 0.1522, 0.4901, 0.0105], ["Te", 0.1481, 0.4877, 0.1456], ["Mo", 0.4854, 0.3247, 0.0799], ["Te", 0.1522, 0.9913, 0.0107], ["Te", 0.152, 0.9909, 0.1464], ["Mo", 0.6523, 0.6577, 0.0791], ["Te", 0.3195, 0.3243, 0.0112], ["Te", 0.3185, 0.3244, 0.1479], ["Mo", 0.8182, 0.9903, 0.0785], ["Te", 0.485, 0.6569, 0.011], ["Te", 0.4855, 0.6579, 0.1466], ["Mo", 0.6514, 0.1575, 0.0788], ["Te", 0.3187, 0.8245, 0.0106], ["Te", 0.3182, 0.8247, 0.1465], ["Mo", 0.8186, 0.491, 0.0786], ["Te", 0.4852, 0.1586, 0.0111], ["Te", 0.4853, 0.1574, 0.1476], ["Mo", 0.9854, 0.8241, 0.0786], ["Te", 0.6503, 0.4904, 0.0115], ["Te", 0.6535, 0.492, 0.1471], ["Mo", 0.9833, 0.3225, 0.0778], ["Te", 0.6514, 0.9906, 0.0103], ["Te", 0.6518, 0.9907, 0.1465], ["Sc", 0.869, 0.4181, 0.7433], ["O", 0.3312, 0.5452, 0.547], ["Sc", 0.7057, 0.8631, 0.5337], ["Sc", 0.8859, 0.2609, 0.3457], ["O", 0.7899, 0.6304, 0.5956], ["Sc", 0.1389, 0.9539, 0.6957], ["O", 0.9408, 0.133, 0.3201], ["O", 0.6164, 0.0047, 0.732], ["Sc", 0.3016, 0.0604, 0.4852], ["Sc", 0.7532, 0.2993, 0.6379], ["O", 0.569, 0.0222, 0.4059], ["Ti", 0.2779, 0.6476, 0.5106], ["O", 0.2757, 0.7121, 0.582], ["O", 0.6927, 0.7011, 0.6756], ["O", 0.6777, 0.665, 0.3245], ["O", 0.5881, 0.6936, 0.5684], ["Sc", 0.4497, 0.9003, 0.4656], ["O", 0.4423, 0.6134, 0.6472], ["O", 0.1735, 0.8186, 0.7182], ["Sc", 0.4469, 0.3907, 0.4228], ["O", 0.95, 0.5999, 0.7247], ["O", 0.6171, 0.9157, 0.8409], ["O", 0.8429, 0.1339, 0.4058], ["Sc", 0.5189, 0.8558, 0.7796], ["O", 0.2881, 0.3838, 0.3904], ["O", 0.1006, 0.7343, 0.3791], ["O", 0.1024, 0.0043, 0.6244], ["O", 0.0991, 0.3572, 0.598], ["O", 0.5797, 0.4087, 0.2647], ["Sc", 0.2371, 0.3547, 0.5547], ["O", 0.2623, 0.2517, 0.6066], ["O", 0.4589, 0.1445, 0.3289], ["O", 0.4229, 0.8313, 0.6656], ["O", 0.7137, 0.3828, 0.781], ["O", 0.532, 0.463, 0.5595], ["Sc", 0.1399, 0.6632, 0.757], ["Sc", 0.7655, 0.4506, 0.4345], ["Sc", 0.5758, 0.5699, 0.6249], ["O", 0.7767, 0.0518, 0.5109], ["O", 0.8217, 0.2318, 0.5832], ["O", 0.703, 0.8844, 0.3827], ["Sc", 0.9071, 0.6171, 0.6501], ["Ti", 0.1725, 0.5173, 0.2866], ["O", 0.5172, 0.42, 0.7804], ["O", 0.5578, 0.0606, 0.5033], ["O", 0.7368, 0.4298, 0.6816], ["O", 0.2072, 0.397, 0.2856], ["Ti", 0.2973, 0.0769, 0.3649], ["Sc", 0.1325, 0.7627, 0.5418], ["O", 0.3788, 0.8819, 0.3233], ["Ti", 0.6074, 0.1534, 0.3566], ["Sc", 0.3545, 0.5812, 0.3909], ["O", 0.8515, 0.86, 0.5651], ["O", 0.5475, 0.3916, 0.3603], ["O", 0.7189, 0.4982, 0.8942], ["O", 0.1561, 0.0859, 0.494], ["O", 0.0022, 0.4566, 0.2949], ["Ti", 0.5965, 0.3601, 0.7243], ["O", 0.3524, 0.3719, 0.4895], ["O", 0.507, 0.5861, 0.4266], ["O", 0.7681, 0.587, 0.3957], ["O", 0.939, 0.4779, 0.4014], ["O", 0.916, 0.6303, 0.3151], ["Sc", 0.9426, 0.2102, 0.5404], ["Sc", 0.5587, 0.8903, 0.3522], ["O", 0.897, 0.8685, 0.3866], ["Sc", 0.1255, 0.3746, 0.7552], ["Sc", 0.723, 0.1415, 0.4562], ["O", 0.7163, 0.7174, 0.4857], ["O", 0.0429, 0.7118, 0.812], ["Sc", 0.6775, 0.491, 0.8241], ["Ti", 0.5543, 0.3396, 0.5329], ["Sc", 0.3649, 0.6463, 0.7076], ["O", 0.299, 0.4607, 0.7285], ["O", 0.2008, 0.1495, 0.7071], ["Ti", 0.8237, 0.6876, 0.53], ["O", 0.0537, 0.3467, 0.3782], ["O", 0.8738, 0.0743, 0.7832], ["Sc", 0.1845, 0.2301, 0.4504], ["O", 0.2036, 0.6145, 0.3459], ["Sc", 0.0499, 0.4146, 0.4474], ["Sc", 0.9382, 0.7479, 0.7591], ["O", 0.325, 0.1822, 0.421], ["Sc", 0.6023, 0.6108, 0.7376], ["O", 0.5277, 0.7119, 0.7523], ["O", 0.4717, 0.6922, 0.3258], ["O", 0.5186, 0.4416, 0.6881], ["Sc", 0.6519, 0.0759, 0.5678], ["O", 0.5963, 0.1257, 0.6306], ["O", 0.9487, 0.7937, 0.6817], ["Sc", 0.1483, 0.2626, 0.3404], ["O", 0.1545, 0.9619, 0.3381], ["O", 0.0118, 0.115, 0.5705], ["Ti", 0.0138, 0.5731, 0.3474], ["O", 0.2352, 0.5561, 0.4503], ["O", 0.8203, 0.264, 0.7016], ["O", 0.1872, 0.2666, 0.7905], ["Ti", 0.4666, 0.297, 0.3065], ["O", 0.2834, 0.6463, 0.2447], ["Ti", 0.8934, 0.0298, 0.3764], ["O", 0.0639, 0.122, 0.3962], ["Sc", 0.8414, 0.8462, 0.6447], ["O", 0.2205, 0.9552, 0.5497], ["Sc", 0.054, 0.1053, 0.7607], ["O", 0.0832, 0.5533, 0.5277], ["Ti", 0.2836, 0.8066, 0.3733], ["Sc", 0.7121, 0.7244, 0.4031], ["Sc", 0.7133, 0.5233, 0.3209], ["O", 0.1853, 0.6057, 0.6809], ["Sc", 0.0446, 0.9724, 0.5501], ["O", 0.9253, 0.4689, 0.6165], ["Sc", 0.8115, 0.0984, 0.7143], ["O", 0.3174, 0.964, 0.4135], ["O", 0.8758, 0.3178, 0.4863], ["O", 0.6253, 0.913, 0.5892], ["O", 0.6847, 0.3398, 0.5649], ["O", 0.5004, 0.1988, 0.7163], ["Sc", 0.2966, 0.1035, 0.6035], ["O", 0.2681, 0.7921, 0.4883], ["O", 0.3172, 0.9948, 0.6552], ["O", 0.4152, 0.1829, 0.5403], ["O", 0.5855, 0.3758, 0.4656], ["O", 0.0418, 0.938, 0.7633], ["Sc", 0.1139, 0.5267, 0.6098], ["O", 0.8841, 0.0117, 0.6718], ["O", 0.4055, 0.7786, 0.4041], ["Sc", 0.0834, 0.1686, 0.6421], ["Sc", 0.4945, 0.0308, 0.6866], ["O", 0.8291, 0.5444, 0.5015], ["Sc", 0.4947, 0.5789, 0.509], ["O", 0.0382, 0.4669, 0.7743], ["O", 0.0754, 0.7144, 0.6132], ["O", 0.7539, 0.6498, 0.7823], ["O", 0.7078, 0.2647, 0.407], ["O", 0.7367, 0.3242, 0.3171], ["Sc", 0.3354, 0.3234, 0.7399], ["O", 0.0281, 0.2281, 0.7108], ["Sc", 0.4618, 0.7474, 0.5996], ["O", 0.4642, 0.761, 0.5044], ["O", 0.6732, 0.0815, 0.3197], ["Sc", 0.2454, 0.7938, 0.6529], ["O", 0.2951, 0.218, 0.3193], ["O", 0.0968, 0.3033, 0.4921], ["O", 0.3269, 0.736, 0.7695], ["Sc", 0.9954, 0.8047, 0.3534], ["Sc", 0.8735, 0.4301, 0.5419], ["O", 0.9902, 0.7903, 0.5175], ["H", 0.605, 0.6707, 0.3128], ["H", 0.7335, 0.314, 0.2807], ["H", 0.4205, 0.6857, 0.2966], ["H", 0.3352, 0.634, 0.2205], ["H", 0.09, 0.7759, 0.8366], ["H", 0.7847, 0.5044, 0.9156], ["H", 0.8104, 0.0266, 0.8086], ["H", 0.6171, 0.8969, 0.876]]}, "structure_after_r2scan": {"lattice_angstrom": [[12.271, 0.0, 0.0], [-6.135, 10.627, 0.0], [0.0, 0.0, 26.388]], "sites_fractional": [["Mo", 0.1472, 0.669, 0.0902], ["Te", 0.8112, 0.332, 0.0208], ["Te", 0.8112, 0.3328, 0.1588], ["Mo", 0.3139, 0.0004, 0.0898], ["Te", 0.9809, 0.6674, 0.0215], ["Te", 0.98, 0.6671, 0.1584], ["Mo", 0.1471, 0.1692, 0.0902], ["Te", 0.8153, 0.8351, 0.0202], ["Te", 0.8136, 0.8335, 0.1583], ["Mo", 0.3127, 0.4973, 0.09], ["Te", 0.9796, 0.1658, 0.0214], ["Te", 0.9784, 0.1654, 0.1585], ["Mo", 0.4772, 0.8338, 0.0894], ["Te", 0.1445, 0.4985, 0.0228], ["Te", 0.141, 0.4953, 0.1562], ["Mo", 0.4785, 0.3336, 0.0901], ["Te", 0.1465, 0.0012, 0.0224], ["Te", 0.1462, 0.0004, 0.1578], ["Mo", 0.6504, 0.6704, 0.0882], ["Te", 0.3131, 0.3332, 0.0214], ["Te", 0.3138, 0.3335, 0.1594], ["Mo", 0.8139, 0.9989, 0.0896], ["Te", 0.4785, 0.6664, 0.0215], ["Te", 0.4836, 0.6678, 0.1553], ["Mo", 0.6459, 0.1684, 0.09], ["Te", 0.312, 0.8339, 0.0211], ["Te", 0.3131, 0.8356, 0.1586], ["Mo", 0.8154, 0.4997, 0.0895], ["Te", 0.4795, 0.1677, 0.0218], ["Te", 0.479, 0.1674, 0.1586], ["Mo", 0.9783, 0.8328, 0.0897], ["Te", 0.6468, 0.4998, 0.0219], ["Te", 0.6495, 0.504, 0.1562], ["Mo", 0.974, 0.3286, 0.0896], ["Te", 0.6461, 0.0006, 0.0222], ["Te", 0.6458, 0.9997, 0.1576], ["Sc", 0.8707, 0.4173, 0.7419], ["O", 0.3315, 0.5428, 0.5434], ["Sc", 0.7066, 0.8618, 0.5304], ["Sc", 0.8858, 0.2549, 0.3395], ["O", 0.7936, 0.6297, 0.5927], ["Sc", 0.1391, 0.9511, 0.6934], ["O", 0.9409, 0.1284, 0.3156], ["O", 0.6199, 0.0023, 0.7291], ["Sc", 0.3041, 0.0604, 0.4825], ["Sc", 0.7554, 0.2987, 0.636], ["O", 0.5693, 0.0179, 0.4034], ["Ti", 0.2703, 0.638, 0.5081], ["O", 0.2776, 0.7104, 0.58], ["O", 0.6935, 0.6973, 0.6726], ["O", 0.677, 0.6618, 0.3212], ["O", 0.5905, 0.6926, 0.5663], ["Sc", 0.452, 0.8923, 0.4641], ["O", 0.44, 0.6096, 0.6437], ["O", 0.1724, 0.8155, 0.716], ["Sc", 0.4477, 0.3879, 0.4203], ["O", 0.953, 0.5984, 0.7222], ["O", 0.6288, 0.913, 0.8369], ["O", 0.843, 0.1324, 0.401], ["Sc", 0.5228, 0.8535, 0.7771], ["O", 0.2873, 0.3803, 0.3874], ["O", 0.1006, 0.731, 0.3747], ["O", 0.1044, 0.002, 0.6217], ["O", 0.1011, 0.3573, 0.5943], ["O", 0.5827, 0.4009, 0.2627], ["Sc", 0.2384, 0.3508, 0.5517], ["O", 0.264, 0.2488, 0.6043], ["O", 0.4586, 0.14, 0.3283], ["O", 0.4253, 0.8293, 0.6629], ["O", 0.7143, 0.382, 0.779], ["O", 0.5304, 0.4619, 0.5566], ["Sc", 0.1428, 0.6621, 0.7554], ["Sc", 0.7668, 0.4493, 0.4317], ["Sc", 0.5733, 0.5669, 0.6226], ["O", 0.7798, 0.0518, 0.5081], ["O", 0.824, 0.2337, 0.5802], ["O", 0.7031, 0.8818, 0.3809], ["Sc", 0.9095, 0.6164, 0.648], ["Ti", 0.174, 0.5169, 0.2808], ["O", 0.5179, 0.4176, 0.7783], ["O", 0.5588, 0.0564, 0.5004], ["O", 0.7395, 0.4297, 0.6796], ["O", 0.2086, 0.397, 0.2826], ["Ti", 0.2945, 0.072, 0.3622], ["Sc", 0.1362, 0.7637, 0.5398], ["O", 0.379, 0.8797, 0.3206], ["Ti", 0.608, 0.1492, 0.3547], ["Sc", 0.3542, 0.5776, 0.3876], ["O", 0.8528, 0.8592, 0.5624], ["O", 0.5488, 0.3891, 0.3577], ["O", 0.7168, 0.496, 0.8925], ["O", 0.1577, 0.0853, 0.4916], ["O", 0.0026, 0.4543, 0.2907], ["Ti", 0.5987, 0.3587, 0.7224], ["O", 0.3515, 0.3683, 0.4863], ["O", 0.5065, 0.5825, 0.4236], ["O", 0.7685, 0.5845, 0.3923], ["O", 0.9383, 0.4747, 0.3975], ["O", 0.915, 0.6262, 0.3112], ["Sc", 0.9452, 0.2098, 0.538], ["Sc", 0.5596, 0.8874, 0.3489], ["O", 0.8968, 0.8651, 0.3819], ["Sc", 0.1271, 0.3727, 0.7531], ["Sc", 0.7243, 0.1389, 0.4531], ["O", 0.7175, 0.7163, 0.4826], ["O", 0.0455, 0.7091, 0.8101], ["Sc", 0.6763, 0.4878, 0.823], ["Ti", 0.5553, 0.3396, 0.5306], ["Sc", 0.3671, 0.6446, 0.7051], ["O", 0.3002, 0.4589, 0.7261], ["O", 0.2015, 0.1475, 0.7047], ["Ti", 0.8258, 0.6868, 0.5274], ["O", 0.053, 0.3427, 0.3738], ["O", 0.8763, 0.0751, 0.7814], ["Sc", 0.1849, 0.2282, 0.4473], ["O", 0.2027, 0.6097, 0.3418], ["Sc", 0.048, 0.4091, 0.4426], ["Sc", 0.9413, 0.7455, 0.7571], ["O", 0.325, 0.1795, 0.4183], ["Sc", 0.6058, 0.6086, 0.7354], ["O", 0.5304, 0.7103, 0.7488], ["O", 0.474, 0.6904, 0.3245], ["O", 0.5196, 0.44, 0.6863], ["Sc", 0.6547, 0.076, 0.5647], ["O", 0.5997, 0.1243, 0.628], ["O", 0.95, 0.7915, 0.6794], ["Sc", 0.1504, 0.2607, 0.3365], ["O", 0.1523, 0.9586, 0.3339], ["O", 0.0148, 0.1152, 0.5685], ["Ti", 0.0139, 0.5688, 0.3431], ["O", 0.2329, 0.5527, 0.4464], ["O", 0.8231, 0.2636, 0.6996], ["O", 0.1887, 0.2651, 0.7883], ["Ti", 0.4673, 0.2918, 0.3045], ["O", 0.3037, 0.6568, 0.2478], ["Ti", 0.8942, 0.0269, 0.3726], ["O", 0.0633, 0.1195, 0.3926], ["Sc", 0.8423, 0.8435, 0.6421], ["O", 0.2234, 0.9548, 0.5468], ["Sc", 0.0548, 0.1029, 0.7588], ["O", 0.0865, 0.5519, 0.5257], ["Ti", 0.2836, 0.8038, 0.3704], ["Sc", 0.7122, 0.7215, 0.4001], ["Sc", 0.7134, 0.5212, 0.3174], ["O", 0.1871, 0.6048, 0.6795], ["Sc", 0.0457, 0.972, 0.5476], ["O", 0.9275, 0.4681, 0.6141], ["Sc", 0.8142, 0.0975, 0.7123], ["O", 0.3147, 0.9608, 0.41], ["O", 0.8768, 0.3166, 0.4831], ["O", 0.6269, 0.9122, 0.5859], ["O", 0.686, 0.3407, 0.5627], ["O", 0.5057, 0.1972, 0.7134], ["Sc", 0.2987, 0.1008, 0.601], ["O", 0.2708, 0.7882, 0.4865], ["O", 0.3191, 0.9918, 0.6529], ["O", 0.4167, 0.1823, 0.5377], ["O", 0.5866, 0.3757, 0.4632], ["O", 0.0426, 0.9357, 0.7609], ["Sc", 0.116, 0.5257, 0.6085], ["O", 0.8884, 0.0092, 0.6709], ["O", 0.4045, 0.7753, 0.4012], ["Sc", 0.0861, 0.1662, 0.6407], ["Sc", 0.4977, 0.0288, 0.684], ["O", 0.8317, 0.5436, 0.4985], ["Sc", 0.496, 0.5812, 0.5058], ["O", 0.0405, 0.4656, 0.7721], ["O", 0.0787, 0.7126, 0.6109], ["O", 0.756, 0.6449, 0.7797], ["O", 0.7044, 0.2612, 0.4053], ["O", 0.7389, 0.3178, 0.3152], ["Sc", 0.3371, 0.3223, 0.7381], ["O", 0.0303, 0.2265, 0.7083], ["Sc", 0.4627, 0.7463, 0.5963], ["O", 0.4691, 0.7562, 0.5012], ["O", 0.6722, 0.0754, 0.3171], ["Sc", 0.2479, 0.7926, 0.6509], ["O", 0.2958, 0.2152, 0.3166], ["O", 0.0965, 0.3002, 0.4885], ["O", 0.3315, 0.7372, 0.7668], ["Sc", 0.9943, 0.8003, 0.3485], ["Sc", 0.8742, 0.428, 0.5396], ["O", 0.9927, 0.7894, 0.5155], ["H", 0.6031, 0.6669, 0.3105], ["H", 0.732, 0.3085, 0.2787], ["H", 0.4196, 0.686, 0.2964], ["H", 0.3556, 0.641, 0.2244], ["H", 0.0872, 0.7681, 0.8371], ["H", 0.7579, 0.4971, 0.9234], ["H", 0.8109, 0.0248, 0.806], ["H", 0.632, 0.8952, 0.8719]]}, "definitions": "The barrier for holes is the channel's valence edge less the insulator's, and that for electrons is the insulator's conduction edge less the channel's. By our own rule, the glass's valence edge passes over one filled level for every 20 anions, which in oxides usually puts it 0.2 to 0.7 eV under the highest, and with nitrogen can put it further. Its conduction edge passes over up to as many empty levels that are spread over fewer than ten atoms.", "run_times": ["r²SCAN and HSE06 on the channel in our DFT code, 2 runs (3 to 12 atoms): 17 to 235 s each on 16 vCPUs (AMD EPYC, Intel Xeon).", "melt, quench and vibrations of the glass with PET-MAD, 6 runs (104 atoms): 1,713 to 5,032 s each on 4 vCPUs (AMD EPYC).", "r²SCAN relaxation of the glass in our DFT code, 6 runs (104 atoms): 136 to 363 s each on 16 vCPUs (AMD EPYC).", "levels of the glass in our DFT code, once with HSE06 and twice with dielectric-dependent PBE0, 6 runs (104 atoms): 237 to 515 s each on 16 vCPUs (AMD EPYC, Intel Xeon).", "melt and quench of the film with PET-MAD, 16 runs (155 atoms): 1,728 to 3,609 s each on 4 vCPUs (AMD EPYC).", "relaxation of the sheet on the film with PET-MAD and D3, 16 runs (191 atoms): 370 to 751 s each on 4 vCPUs (AMD EPYC, Intel Xeon).", "r²SCAN+rVV10 relaxation of the stack in our DFT code, 16 runs (191 atoms): 115 to 387 s each on 16 vCPUs (AMD EPYC, Intel Xeon)."]}